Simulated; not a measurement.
{"formula": "MnPtCu4", "space_group": "C2/m", "property": "altermagnetism and spin splitting", "method": {"name": "r²SCAN", "program": "dft", "known_error": "Its classing of a given order agreed with a second analysis for all 137 antiferromagnets in our tests, so it is as sure as the calculated order and structure."}, "notes": ["These values belong to the calculated collinear order, which may well not be the real one, and another order would have others.", "The values leave out spin–orbit coupling.", "The remaining notes are on the crystal's structure and ground state.", "r²SCAN can give a metal moments that are too large, or that the real one lacks, and can choose the wrong order."], "caution": "The crystal's structure or ground state is in some doubt; see the notes after the results.", "values": {"is_altermagnet": false, "largest_spin_moment_within_a_sphere_μB": 3.97}, "structure": {"cell": {"a": 8.329, "b": 3.696, "c": 5.228, "beta": 108.52}, "sites": [["Mn", "2a", 0, 0, 0], ["Pt", "2c", 0, 0, 0.5], ["Cu", "4i", 0.3303, 0, 0.1645], ["Cu", "4i", 0.3304, 0, 0.6681]], "relaxed_in": "r²SCAN", "starting_structure": "a calculated one from the Alexandria database"}, "ground_state": {"method": "r²SCAN", "program": "dft", "energy_above_hull_meV_per_atom": 95, "magnetic_order": "antiferromagnetic", "kind_of_order_is_decided_in_this_method": false}, "notes_on_the_results": {"notes": ["In the calculated order, spins are parallel out to 4.56 Å, and opposed in all of the Mn–Mn pairs at 5.23 Å and in all at 5.85 Å. The real crystal's pattern can be another.", "It isn't an altermagnet, since a translation takes one spin's atoms to the other's, which makes the two spins' bands the same at every k-point. None of the orders that were searched is one.", "The remaining notes are on the crystal's structure and ground state.", "The magnetic order is undecided, since the lowest states are too close to rank with confidence."]}}